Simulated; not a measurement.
{"formula": "BaFe2(SeO3)4", "space_group": "P2/c", "property": "altermagnetism and spin splitting", "method": {"name": "r²SCAN+U (U = 2.5 eV on Fe)", "program": "dft", "known_error": "Its classing of a given order agreed with a second analysis for all 137 antiferromagnets in our tests, so it is as sure as the calculated order and structure."}, "notes": ["The remaining notes are on the crystal's structure and ground state.", "In our tests on oxides, the gap in r²SCAN with a U missed measured ones by 0.5 eV on average, and was about as often too wide as too narrow.", "r²SCAN+U can choose the wrong magnetic order, or give one to a crystal that really has none."], "structure": {"cell": {"a": 10.147, "b": 5.262, "c": 13.892, "beta": 130.37}, "sites": [["Ba", "2e", 0, 0.4333, 0.25], ["Fe", "2a", 0, 0, 0], ["Fe", "2b", 0.5, 0.5, 0], ["Se", "4g", 0.2529, 0.4946, 0.095], ["Se", "4g", 0.342, 0.0075, 0.8179], ["O", "4g", 0.0907, 0.3124, 0.9689], ["O", "4g", 0.1382, 0.0784, 0.1852], ["O", "4g", 0.1857, 0.2112, 0.5281], ["O", "4g", 0.2962, 0.2881, 0.852], ["O", "4g", 0.3501, 0.1938, 0.4178], ["O", "4g", 0.4214, 0.4481, 0.099]], "relaxed_in": "r²SCAN+U (U = 2.5 eV on Fe)", "starting_structure": "a measured one from the Crystallography Open Database"}, "values": {"is_altermagnet": false, "largest_spin_moment_within_a_sphere_μB": 4.02, "best_other_order_less_best_altermagnet_meV_per_magnetic_atom": -4.8}, "ground_state": {"method": "r²SCAN+U", "program": "dft", "energy_above_hull_meV_per_atom": 0, "magnetic_order": "antiferromagnetic"}, "notes_on_the_results": {"notes": ["In the calculated order, spins are opposed in all of the Fe1–Fe1 pairs at 5.26 Å and in all of the Fe2–Fe2 pairs at 5.26 Å. An element's sites are numbered as they come in the structure. The real crystal's pattern can be another.", "It isn't an altermagnet, since a translation takes one spin's atoms to the other's, which makes the two spins' bands the same at every k-point. Of the orders that were searched, the best altermagnet lies 4.8 meV per Fe higher. That compares the best order of each sort on the structure and k-points of the search's rougher runs, and so leaves out what each gains by relaxing."]}}